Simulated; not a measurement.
{"formula": "PbUO4", "space_group": "Pbcm", "property": "point defect", "of": {"defect": "Pb on U's site"}, "method": {"name": "HSE06 supercell at one k-point, with the atoms held where r²SCAN left them after a search in PBEsol, and corrected for its size", "program": "VASP 6.6.1, with our DFT code for the band gap and the permittivities, and pydefect 0.10.1 for the correction"}, "notes": ["Charges from +2 to −2 were calculated, in a supercell of 48 atoms whose images lie 9.7 Å apart. There, at one mean-value k-point, away from Γ, VASP relaxed 18 defect structures with PBEsol, and then, with r²SCAN, the best at each charge that the defect held. A relaxation stops, often at its first step in the second functional, once it is predicted to gain under 4 meV more in the first or 8 meV in the second, and that gain is counted. One that runs out of steps may have up to 50 meV left. The size correction (after Kumagai and Oba) uses a static permittivity of 24 to 52 by axis.", "This Pb has no valence electron left to give once the defect's charge is −2, so at +2 the further holes are on the host's atoms. Only the nearest neighbours are listed, so longer bonds may be left out.", "In such a compound of Pb, HSE06's gap may be too wide as well as too narrow, and the levels' depths err with it.", "The remaining notes are on the crystal's structure and ground state.", "Where empty 5f levels set the gap, that in r²SCAN can be far narrower than a hybrid functional's, and we haven't tested it against measurement.", "With spin–orbit coupling a gap in r²SCAN is usually too narrow, so it needn't be nearer the real one than the gap without."], "caution": "Some of these results are doubtful; see the notes after them.", "structure": {"cell": {"a": 5.586, "b": 7.98, "c": 8.248}, "sites": [["Pb", "4d", 0.4947, 0.2049, 0.25], ["U", "4a", 0, 0, 0], ["O", "4c", 0.8425, 0.25, 0], ["O", "4d", 0.1357, 0.0395, 0.25], ["O", "8e", 0.2963, 0.0863, 0.5782]], "relaxed_in": "r²SCAN", "starting_structure": "a calculated one from the Materials Project"}, "values": {"host_band_gap_eV": 3.14, "stable_charges": null, "transition_levels": [{"charges": "+2/-2", "above_valence_band_eV": null, "below_conduction_band_eV": null}]}, "ground_state": {"method": "r²SCAN", "program": "our DFT code", "energy_above_hull_meV_per_atom": 0, "magnetic_order": "none"}, "notes_on_the_results": {"notes": ["VASP then ran HSE06 on five of the defect's structures and on the perfect cell, with the atoms held. Those are the states that were stable in r²SCAN or might become so, and the hybrid hasn't tested any other charge. The valence-band top is the perfect cell's highest level, moved by r²SCAN's step from its k-point to the true top, and the gap of 3.1 eV is HSE06's by our DFT code. These values leave out spin–orbit coupling, which narrows the ground state's gap by 0.31 eV.", "The study in r²SCAN has these doubts. A separate search, for the crystal's doping limits, found this defect lower, with a formation energy at the valence-band top of 6.99 eV at a charge of −3 and 9.07 eV at −4. So which charges are stable isn't settled, nor is any level or energy that this undercuts. The hybrid ran only on its structures, so a level beside a charge of −3 and −4 isn't settled here either.", "As the Fermi level rises through the gap, the defect's charge seems to go from +2 to −2. (+2/−2) isn't settled: at a charge of +1, its electron might trap itself in so polar a crystal, and no distortion that would trap it was calculated. Whatever that state's energy, the charges +2 and 0 cross 0.69 eV above the valence-band top and 2.45 eV below the conduction-band bottom. The charge of −2 may not be stable at all, since the state at a charge of +1 may lie lower.", "Counting from the valence-band top, the study from r²SCAN's energies, in the same gap, has (+2/−2) unsettled at 0.46 eV.", "At a charge of −2, it has 6 O at 2.12 to 2.24 Å, where U had 6 O at 1.90 to 2.22 Å. At a charge of +2, it has 5 O at 2.07 to 2.28 Å, where U had 6 O at 1.90 to 2.22 Å (of which 1 O is now 2.85 Å away), and one O atom has moved 2.6 Å off its site, and two O have formed a bond of 1.43 Å.", "At a charge of 0, HSE06 leaves a force of 0.8 eV/Å, net of any in the perfect cell, on an atom of a localised state that misses being stable by 0.27 eV, so that state might gain up to some tenths of an eV by relaxing.", "At a charge of +2 at least one starting structure didn't settle, or rearranged the whole cell, and is left out. Much of the conduction-band bottom lies on U, whose 5f levels r²SCAN misplaces, so the defect's levels are less sure than usual.", "These further numbers aren't settled. By HSE06's own states, at +2, 0, −1 and −2, (+2/−2) lies 0.55 eV above the valence-band top."], "on_the_method": {"known_error": "This sort of defect wasn't checked systematically, but donors' levels deeper than 0.1 eV were 0.3 eV from measured ones on average, and anion vacancies' 0.5 eV."}}, "run_times": {"this_property": ["Our DFT code, r²SCAN single point (24 atoms, 24 k-points): 27 s on 4 vCPUs (AMD EPYC).", "Our DFT code, HSE06 single point (24 atoms, 36 k-points): 97 s on 16 vCPUs (AMD EPYC).", "Our DFT code, r²SCAN single point with band energies (24 atoms, 54 k-points, bands at 4 k-points): 12 s on 4 vCPUs (AMD EPYC).", "Our DFT code, r²SCAN DFPT Γ-point phonons, permittivity and Born charges with their ground state (24 atoms, 48 k-points, 192-point k-mesh for the field's response in a reduced basis): 17 min on 16 vCPUs (AMD EPYC).", "pydefect, finite-size charge corrections, 29 runs: 2 to 3 s each on 4 vCPUs, summing to 67 s.", "Its runs, timed or not, include those on the perfect crystal, and the semilocal search for the defect's structures."]}}